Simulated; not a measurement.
{"formula": "Pb4VSb3O13", "space_group": "Cm", "property": "Bader charges", "method": {"name": "r²SCAN+U (U = 1 eV on V), with Bader's analysis of the density", "program": "our DFT code", "known_error": "In our tests on over 100 crystals, our DFT code's and VASP's mean charges of an element differed by 0.01 e in the median, and by about 0.3 e at most, in perchlorates, where our DFT code's match a calculation with all the electrons."}, "notes": ["Sites are numbered by element in the order of the structure's list, and are given only where an element's atoms differ by 0.05 e or more.", "A Bader charge is not an oxidation state: in a salt it's usually smaller, and in an alloy it also counts how the atoms share the space.", "Our own script averages the atoms' charges, and gives any maximum of the density on a bond between two like atoms of a non-metal or metalloid to those atoms.", "The values leave out spin–orbit coupling.", "The remaining notes are on the crystal's structure and ground state.", "In our tests on oxides, the gap in r²SCAN with a U missed measured ones by 0.5 eV on average, and was about as often too wide as too narrow.", "r²SCAN+U can choose the wrong magnetic order, or give one to a crystal that really has none.", "With a U, an order of the d orbitals can distort a crystal far more than it really does."], "caution": "The crystal's structure or ground state is in some doubt; see the notes after the results.", "structure": {"cell": {"a": 12.77, "b": 7.448, "c": 7.435, "beta": 124.81}, "sites": [["Pb", "2a", 0, 0, 0], ["Pb", "2a", 0.0026, 0, 0.4964], ["Pb", "4b", 0.247, 0.2472, 0.4947], ["V", "2a", 0.5005, 0, 0.9972], ["Sb", "2a", 0.5003, 0, 0.4998], ["Sb", "4b", 0.2498, 0.2506, 0.998], ["O", "2a", 0.1779, 0, 0.9251], ["O", "2a", 0.4287, 0, 0.6705], ["O", "2a", 0.5747, 0, 0.3315], ["O", "2a", 0.8197, 0, 0.0695], ["O", "2a", 0.8761, 0, 0.6209], ["O", "4b", 0.1232, 0.3036, 0.6808], ["O", "4b", 0.1278, 0.3051, 0.0699], ["O", "4b", 0.372, 0.1993, 0.9242], ["O", "4b", 0.3761, 0.1983, 0.3186]], "relaxed_in": "r²SCAN+U (U = 1 eV on V)", "starting_structure": "a guess, made by putting other elements into another crystal's structure, and relaxing or resizing it with learned potentials"}, "values": {"mean_charges_e": {"Pb": 1.39, "V": 2.02, "Sb": 3.08, "O": -1.29}, "charges_of_unlike_sites_e": {"O1": -1.31, "O2": -1.29, "O3": -1.29, "O4": -1.32, "O5": -1.2, "O6": -1.32, "O7": -1.28, "O8": -1.28, "O9": -1.31}, "mean_basin_volumes_Å3": {"Pb": 21.1, "V": 8.2, "Sb": 9.0, "O": 13.1}}, "ground_state": {"method": "r²SCAN+U", "program": "our DFT code", "energy_above_hull_meV_per_atom": 0, "magnetic_order": "antiferromagnetic", "kind_of_order_is_decided_in_this_method": false}, "notes_on_the_results": {"notes": ["The remaining notes are on the crystal's structure and ground state.", "The crystal's structure is within 0.1 Å of space group R3m.", "The crystal's relaxation began in space group R3m with 21 atoms in the primitive cell, and didn't keep that symmetry.", "The magnetic order is undecided, since the lowest states are too close to rank with confidence."]}, "run_times": {"this_property": ["Our DFT code, r²SCAN+U single point with Bader charges (42 atoms, 192 k-points, spin-polarised): 5.9 min on 16 vCPUs (Intel Xeon)."]}}